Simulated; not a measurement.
{"formula": "WCr7", "space_group": "R-3m", "property": "electric field gradients and quadrupole couplings", "method": {"name": "r²SCAN", "program": "dft", "known_error": "In our tests on 74 crystals, none a known magnet or with a U, 83 quadrupole couplings lay typically 10% from the measured ones, but small ones can be far off, and in four salts with nearly degenerate d orbitals Fe's Mössbauer splittings were mostly 1.6 to 3 times too large."}, "notes": ["The gradients are for atoms at rest. Vzz is the tensor's principal value of largest size. A coupling is the size of eQVzz/h, for the isotope's tabulated quadrupole moment Q (Stone, IAEA, INDC(NDS)-0833, 2021). A site's number counts its element's sites in the structure's order.", "Spin–orbit coupling is left out, which can move the gradients at and beside W. In our tests it moved some heavy elements' by next to nothing, and Bi's in Bi₂Se₃ by over half.", "We haven't compared a gradient at W with measurement, so the known error doesn't cover it.", "The gradients are those of the magnetic state, whose order, uneven filling of the orbitals or slight distortion can give a site a gradient or an asymmetry that the structure's symmetry forbids. Where it makes a site's atoms differ, the largest is given. An NQR line leaves out the hyperfine field of that order, which would split it.", "The remaining notes are on the crystal's structure and ground state.", "r²SCAN puts the magnetic metals Cr, Fe and Co too low in energy beside many of their compounds, so one that has been made can seem unstable, most of all where that element is among its competing phases.", "The magnetic orders were compared without spin–orbit coupling, which is strong on W, and can change which is lowest.", "r²SCAN can give a metal moments that are too large, or that the real one lacks, and can choose the wrong order."], "caution": "Some of these results are doubtful; see the notes after them.", "values": {"sites": {"W": {"Vzz_1e21_V_per_m2": -3.89, "asymmetry": 0.0}, "Cr1": {"Vzz_1e21_V_per_m2": -0.53, "asymmetry": 0.0, "Vzz_axis": "along c (along its bonds to Cr and W)", "isotope": "53Cr", "quadrupole_coupling_size_MHz": 1.92, "highest_NQR_line_MHz": 0.96}, "Cr2": {"Vzz_1e21_V_per_m2": -0.74, "asymmetry": 0.24, "Vzz_axis": "along its bonds to Cr and W", "isotope": "53Cr", "quadrupole_coupling_size_MHz": 2.69, "highest_NQR_line_MHz": 1.36}, "Cr3": {"Vzz_1e21_V_per_m2": -2.01, "asymmetry": 0.34, "Vzz_axis": "at 45° to its shortest bond (to Cr)", "isotope": "53Cr", "quadrupole_coupling_size_MHz": 7.29, "highest_NQR_line_MHz": 3.71}}}, "structure": {"cell": {"a": 8.434, "c": 10.347}, "sites": [["W", "6c", 0, 0, 0.1263], ["Cr", "6c", 0, 0, 0.3766], ["Cr", "18h", 0.166, 0.834, 0.458], ["Cr", "18h", 0.166, 0.834, 0.7078]], "relaxed_in": "r²SCAN", "starting_structure": "a calculated one from the Alexandria database"}, "ground_state": {"method": "r²SCAN", "program": "dft", "energy_above_hull_meV_per_atom": 76, "magnetic_order": "antiferromagnetic"}, "notes_on_the_results": {"notes": ["At Cr1, a coarser mesh of k-points changes the gradient by 5%.", "At Cr2, a coarser mesh of k-points changes the gradient by 6%.", "By Löwdin's projections, Cr1's d orbitals hold 5.10 electrons, and dxy + dx²−y² − (dxz + dyz)/2 − dz² is −0.02, with z along the axis of Vzz; Cr2's d orbitals hold 5.09 electrons, and dxy + dx²−y² − (dxz + dyz)/2 − dz² is −0.03, with z along the axis of Vzz; Cr3's d orbitals hold 5.05 electrons, and dxy + dx²−y² − (dxz + dyz)/2 − dz² is −0.03, with z along the axis of Vzz. These counts move charge from anions to cations, so they compare only between sites with like neighbours, and to about 0.03 electron. A positive imbalance makes Vzz more positive, but uneven p orbitals, which aren't counted, often outweigh it.", "At W, a coarser mesh of k-points may change the gradient by up to a quarter, or by 0.04 × 10²¹ V/m² where it is small."]}, "run_times": {"this_property": ["r²SCAN single point with electric field gradients, 2 runs (16 atoms, spin-polarised): 54 s (500 k-points) and 2.2 min (896 k-points) on 16 vCPUs (Intel Xeon).", "r²SCAN single point (16 atoms, 500 k-points, spin-polarised): 81 s on 16 vCPUs (Intel Xeon).", "Together these used 71 vCPU-minutes."]}}